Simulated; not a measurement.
{"formula": "BaSrNi4Sn2", "space_group": "P-6m2", "property": "electric field gradients and quadrupole couplings", "method": {"name": "r²SCAN", "program": "our DFT code", "known_error": "In our tests on 74 crystals, 83 quadrupole couplings of various elements lay typically 10% from the measured ones, and within 25% four times in five, though small ones can be far off."}, "notes": ["The gradients are for atoms at rest. Vzz is the tensor's principal value of largest size. A coupling is the size of eQVzz/h, for the isotope's tabulated quadrupole moment Q (Stone, IAEA, INDC(NDS)-0833, 2021). A site's number counts its element's sites in the structure's order.", "Spin–orbit coupling is left out, which can move the gradients at and beside Sn. In our tests it moved some heavy elements' by next to nothing, and Bi's in Bi₂Se₃ by over half."], "caution": "Some of these results are doubtful; see the notes after them.", "structure": {"cell": {"a": 4.366, "c": 10.86}, "sites": [["Ba", "1a", 0, 0, 0], ["Sr", "1d", "1/3", "2/3", 0.5], ["Ni", "2g", 0, 0, 0.286], ["Ni", "2h", "1/3", "2/3", 0.2283], ["Sn", "2i", "2/3", "1/3", 0.259]], "relaxed_in": "r²SCAN", "starting_structure": "a calculated one from the Open Quantum Materials Database"}, "values": {"sites": {"Ba": {"Vzz_1e21_V_per_m2": -17.5, "asymmetry": 0.0, "Vzz_axis": "along c (towards a neighbouring Ni)", "isotope": "137Ba", "quadrupole_coupling_size_MHz": 99.7, "highest_NQR_line_MHz": 49.8}, "Sr": {"Vzz_1e21_V_per_m2": -7.82, "asymmetry": 0.0, "isotope": "87Sr", "quadrupole_coupling_size_MHz": 57.7, "highest_NQR_line_MHz": 9.61}, "Ni1": {"Vzz_1e21_V_per_m2": 3.25, "asymmetry": 0.0, "isotope": "61Ni", "quadrupole_coupling_size_MHz": 12.7, "highest_NQR_line_MHz": 6.37}, "Ni2": {"Vzz_1e21_V_per_m2": 3.56, "asymmetry": 0.0, "isotope": "61Ni", "quadrupole_coupling_size_MHz": 13.9, "highest_NQR_line_MHz": 6.97}, "Sn": {"Vzz_1e21_V_per_m2": 20.4, "asymmetry": 0.0}}}, "ground_state": {"method": "r²SCAN", "program": "our DFT code", "energy_above_hull_meV_per_atom": 102, "magnetic_order": "none"}, "notes_on_the_results": {"notes": ["The gradient at Ni1 and Ni2 is less sure than the known error says. In our repeats of gradients over 0.3 × 10²¹ V/m² that passed our other checks, our DFT code's and VASP's sizes differed by over a quarter at 17 of 48 sites of Ni and 12 of 44 of Ir, against 4% of all others.", "At Sr, Ni1, Ni2 and Sn, a coarser mesh of k-points may change the gradient by up to a quarter, or by 0.04 × 10²¹ V/m² where it is small."]}, "run_times": {"this_property": ["Our DFT code, r²SCAN single point with electric field gradients (8 atoms, 2,888 k-points): 23 s on 16 vCPUs (AMD EPYC).", "Our DFT code, r²SCAN single point with electric field gradients (8 atoms, 1,350 k-points): 83 s on 4 vCPUs (Intel Xeon).", "Together these used 12 vCPU-minutes."]}}